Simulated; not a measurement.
{"formula": "NaBrO3", "space_group": "P2_13", "property": "piezoelectric response", "method": {"name": "r²SCAN, from the Berry phases and stresses of strained cells, the Born charges and the vibrations at Γ, at 0 K", "program": "dft", "known_error": "In our tests of r²SCAN on three crystals like wurtzite, d₃₃ was 2 to 20% from the measured one, and a soft crystal's coefficients, or those whose electrons' and atoms' parts largely cancel, can be much further off."}, "notes": ["The coefficients are the independent ones of one domain, in Voigt's notation, with x along a and y in the plane of a and b. e is for a held strain, and d for a free crystal. Both change sign in the inverted crystal.", "The remaining notes are on the crystal's structure and ground state.", "The gap in r²SCAN is typically 20 to 30% too narrow, by our tests."], "caution": "Some of these results are doubtful; see the notes after them.", "structure": {"cell": {"a": 6.671}, "sites": [["Na", "4a", 0.0774, 0.0774, 0.0774], ["Br", "4a", 0.4039, 0.4039, 0.4039], ["O", "12b", 0.0058, 0.2147, 0.4017]], "relaxed_in": "r²SCAN", "starting_structure": "a measured one from the Crystallography Open Database"}, "values": {"largest_longitudinal_e_C_per_m2": 0.04, "largest_longitudinal_d_pC_per_N": 1.1, "largest_shear_d_pC_per_N": 1.8, "size_of_hydrostatic_d_pC_per_N": 0.0, "largest_longitudinal_g_mV_m_per_N": 20.7, "largest_thickness_coupling_k2_percent": 0.0, "largest_shear_thickness_coupling_k2_percent": 0.1, "largest_clamped_film_e31f_C_per_m2": 0.04, "largest_harvesting_figure_GPa": 0.03, "e_C_per_m2": {"e14": -0.03}, "d_pC_per_N": {"d14": -1.8}, "elastic_constants_GPa": {"C11": 62.5, "C12": 17.6, "C44": 16.7}}, "measured": ["Measured: C11 55.7 GPa (single crystal, 298 K, ultrasonic).", "Measured: C11 54.5 GPa (cubic, single crystal, 298 K).", "Measured: C12 17.05 GPa (298 K, ultrasonic pulse superposition).", "Measured: C12 17 GPa (single crystal, 298 K, ultrasonic).", "Measured: C12 19.1 GPa (cubic, single crystal, 298 K).", "Measured: C44 15.06 GPa (single crystal).", "Measured: C44 15.05 GPa (single crystal).", "Measured: C44 15.1 GPa (298 K, ultrasonic pulse superposition).", "Measured: piezoelectric coefficient d14 -2.4 pC/N.", "Measured: piezoelectric coefficient d14 2.7 pC/N (opposite sign convention or handedness).", "Measured: piezoelectric coefficient d14 3.2 pC/N (single crystal, 343 K)."], "ground_state": {"method": "r²SCAN", "program": "dft", "energy_above_hull_meV_per_atom": 127, "magnetic_order": "none"}, "notes_on_the_results": {"notes": ["The longitudinal e is largest in size along [111], at −0.04 C/m². Of that, +0.23 comes from the electrons with the atoms held, and −0.27 from the atoms' shifts, to which the vibration at 789 cm⁻¹ (82% O and 18% Br, by kinetic energy) gives −0.41.", "A plate's most nearly longitudinal thickness vibration has a coupling k² of under 0.1%, however the plate is cut. A shear thickness vibration's k² is up to 0.1%, with the normal along (x, y, z) = (0.71, 0.00, 0.71). Its motion is along (x, y, z) = (0.00, 1.00, 0.00), with an e of 0.03 C/m² in size and a stiffness at zero field of 16.7 GPa. The static permittivity along that normal is 5.8.", "In a film that its substrate holds in the plane, the transverse coefficient e₃₁,f, which is the charge on its faces for a stretch in the plane, is up to 0.04 C/m² in size, with the film's normal along (x, y, z) = (0.41, 0.41, 0.82). The harvesting figure e₃₁,f²/ε is under 0.1 GPa.", "In size, the largest longitudinal d is 1.1 pC/N, along [111]. The largest voltage coefficient g of a plate with electrodes on its faces, which is d over the free crystal's permittivity, both along its normal, is 20.7 mV m/N, along [111]. The largest shear coefficient of any cut is 1.8 pC/N in size, with the field along [001], and the shear in the plane normal to the field. The crystal isn't polar, so an equal pressure on all sides gives no polarisation.", "No total e here reaches 0.1 C/m², and two programs' values can differ by 0.02 C/m², so e and the figures that follow from it are rough."]}, "run_times": {"this_property": ["r²SCAN DFPT Γ-point phonons, permittivity and Born charges with their ground state (20 atoms, 32 k-points, further k-points of its own for the field's response): 18 s on 16 vCPUs (AMD EPYC).", "r²SCAN single point with Berry-phase polarisation, 3 runs (20 atoms, 4×4×4 k-mesh): 19 to 41 s each on 4 vCPUs (Intel Xeon), summing to 1.7 min.", "Together these used 11 vCPU-minutes."]}}